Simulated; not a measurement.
{"material": "amorphous Ge₄₀Sb₁₃Se₂₄S₂₃", "family": "selector and phase-change alloys", "design": {"base": "Ge", "second": "Sb", "second_percent": 13, "third": "S", "third_percent": 23, "fourth": "Se", "fourth_percent": 24}, "nominal_atomic_percent": {"Ge": 40.0, "S": 23.0, "Sb": 13.0, "Se": 24.0}, "method": "One cell of this glass, which learned potentials quenched from the melt and DFT then relaxed. One cell's values scatter about the glass's. The melts were cooled under a load, which was chosen to bring six trial glasses near their measured densities. So fast a quench leaves more disorder than a real glass has, and the composition may really crystallise or unmix. VASP then calculated the cells in r²SCAN+rVV10 at one k-point, without spin. A cell counts as relaxed if no force is over 0.15 eV/Å. A learned potential proposes how the ions follow a strain or a field, and directions in which it slides are pinned. That can leave one cell's modulus a fifth too high. The moduli are Voigt's averages, an upper bound. Neighbours are counted within 0.4 Å of the sum of their covalent radii but not across four-membered rings, and their means are over the atoms. The mean bond length averages each kind of bond's median. The formation energy is from the elements' crystals and molecules, whose runs had their own cutoff and k-meshes, with no correction. The electrons' responses are plain r²SCAN's. The spectrum is of independent electrons on a finer mesh, with the empty bands raised by HSE06's shift. Tauc's line is fitted where α is 100,000 to 400,000 per cm. The index is at 1550 nm, from that spectrum alone. The index leaves out the defects' absorption, below the Tauc gap or under 0.25 eV in r²SCAN. A nearly gapless cell's index can be a fifth from the others'.", "check_against_measurements": {"summary": "Against measurements on chalcogenide films and glasses, this method's mean error, and its root-mean-square error in a change, were: density 3% low and 4% (32 cases, and 1 with no value); Young's modulus 14% low and 20% (32 cases); index 7% high and 11% (18 cases); dielectric constant κ 4% high and 24% (8 cases, and 2 with no value); Tauc gap 22% low and 29% (27 cases). Over amorphous materials of all sorts, they were 1% high and 2% for 50 bond lengths, and 1% high and 13% for 53 coordination numbers. Between like materials the Tauc gap did no better than predicting no change. There were too few cases to judge dielectric constant κ. No formation energy or thermal conductivity was compared.", "properties": {"density": {"bar": "met", "least_change_taken_as_resolved": "10%"}, "Young's modulus": {"bar": "missed, with an error in a change of 20%, against a bar of 13% and 44% for predicting no change", "least_change_taken_as_resolved": "22%"}, "refractive index": {"bar": "missed, with an error in a change of 11%, against a bar of 3.5% and 22% for predicting no change", "least_change_taken_as_resolved": "13%"}, "mean bond length": {"bar": "missed, with an error in a change of 2.7% among films, against a bar of 2% and 22% for predicting no change", "least_change_taken_as_resolved": "4%"}, "mean coordination number": {"bar": "missed, with an error in a change of 13% (15% among films), against a bar of 10% and 69% for predicting no change", "least_change_taken_as_resolved": "17%"}}, "failed": {"Tauc gap, between like materials": "an error in a change of 29%, against a bar of 9% and 24% for predicting no change"}}, "atoms_in_the_cell": {"Ge": 40, "S": 23, "Sb": 12, "Se": 24}, "density_g_per_cm3": 4.456, "youngs_modulus_gpa": 32.167, "mean_coordination": 2.949, "mean_bond_length_angstrom": 2.461, "formation_energy_ev_per_atom": -0.129, "static_dielectric_constant": 18.323, "refractive_index": 3.313, "tauc_gap_ev": 0.991, "bulk_modulus_gpa": 22.32, "shear_modulus_gpa": 12.767, "electronic_dielectric_constant": 10.051, "hse06_gap_between_levels_at_gamma_ev": 0.994, "failures": [], "structure_from_the_learned_potential": {"cubic_cell_side_angstrom": 13.761, "positions_angstrom": {"Ge": [[7.498, 10.34, 8.379], [6.107, 1.671, 9.759], [7.236, 7.217, 1.558], [2.033, 0.217, 11.268], [9.791, 12.607, 5.788], [9.82, 1.12, 9.749], [4.1, 9.376, 12.911], [4.799, 1.142, 0.663], [0.533, 6.717, 6.155], [1.472, 6.043, 12.187], [2.183, 6.561, 0.787], [5.378, 9.644, 9.434], [7.501, 12.021, 2.648], [13.445, 0.373, 5.245], [9.015, 8.821, 4.436], [11.818, 10.964, 6.311], [2.94, 2.504, 11.432], [10.418, 8.366, 10.232], [6.52, 4.003, 5.905], [9.557, 4.717, 3.842], [10.478, 1.625, 13.327], [12.432, 3.469, 7.283], [1.048, 10.217, 5.423], [11.131, 13.405, 2.234], [3.878, 4.736, 1.025], [10.094, 5.073, 13.694], [5.624, 5.625, 2.606], [7.654, 8.133, 13.023], [5.712, 8.238, 11.45], [12.445, 11.447, 1.116], [1.477, 11.578, 3.342], [12.655, 4.298, 0.083], [1.602, 12.225, 12.981], [4.692, 9.154, 5.874], [8.825, 11.947, 9.753], [7.167, 9.835, 5.948], [3.634, 12.66, 0.704], [5.238, 2.234, 12.184], [13.029, 6.263, 9.488], [10.893, 7.152, 6.656]], "S": [[4.388, 2.963, 5.69], [12.613, 9.691, 4.675], [1.336, 3.781, 12.39], [12.257, 2.115, 0.755], [9.685, 13.462, 0.326], [4.876, 6.39, 4.577], [2.252, 5.427, 6.822], [4.825, 8.055, 7.943], [0.689, 10.418, 1.583], [3.32, 2.968, 9.231], [12.463, 5.422, 5.772], [13.16, 6.834, 11.687], [1.458, 7.431, 4.183], [9.709, 11.85, 3.419], [3.686, 11.805, 2.802], [7.432, 3.589, 9.829], [8.552, 8.408, 8.848], [13.184, 12.51, 12.969], [12.111, 9.774, 8.327], [10.545, 12.985, 8.73], [6.736, 11.848, 4.917], [7.206, 9.013, 2.904], [11.334, 1.772, 11.249]], "Sb": [[0.419, 8.419, 8.242], [13.695, 7.144, 2.229], [6.629, 0.952, 2.631], [2.423, 1.011, 8.008], [9.083, 3.111, 8.084], [5.695, 13.367, 6.611], [2.958, 4.827, 4.568], [8.935, 10.415, 13.756], [5.831, 4.673, 12.974], [3.018, 10.887, 9.19], [5.098, 5.862, 10.442], [4.266, 0.781, 4.326]], "Se": [[0.155, 12.278, 6.704], [7.123, 3.88, 3.414], [5.315, 11.384, 13.335], [3.978, 13.136, 10.092], [11.21, 9.386, 0.588], [10.105, 10.871, 11.441], [3.742, 8.323, 1.266], [3.746, 11.431, 6.627], [9.048, 6.522, 11.941], [13.002, 4.7, 2.509], [0.423, 0.413, 9.544], [1.986, 10.062, 11.959], [8.746, 6.382, 5.545], [0.749, 2.348, 6.135], [10.708, 5.986, 8.906], [7.945, 0.123, 10.956], [7.771, 1.759, 6.257], [3.109, 2.55, 1.674], [8.665, 3.126, 13.7], [0.059, 4.088, 9.186], [2.665, 6.819, 10.322], [11.161, 0.88, 5.337], [9.52, 6.404, 1.945], [0.624, 0.063, 3.094]]}}, "structure_relaxed_by_dft": {"cubic_cell_side_angstrom": 13.765, "positions_angstrom": {"Ge": [[7.549, 10.364, 8.331], [6.056, 1.723, 9.67], [7.293, 7.214, 1.55], [1.915, 0.201, 11.364], [9.737, 12.541, 5.725], [9.859, 1.17, 9.734], [4.041, 9.372, 12.911], [4.907, 1.1, 0.664], [0.523, 6.788, 6.136], [1.495, 6.034, 12.188], [2.216, 6.55, 0.772], [5.422, 9.69, 9.442], [7.426, 11.919, 2.557], [13.403, 0.397, 5.243], [9.023, 8.814, 4.529], [11.827, 10.989, 6.281], [2.937, 2.47, 11.506], [10.336, 8.309, 10.266], [6.498, 4.16, 5.901], [9.559, 4.712, 3.826], [10.514, 1.632, 13.347], [12.445, 3.542, 7.279], [1.071, 10.213, 5.431], [11.09, 13.376, 2.289], [3.921, 4.734, 1.047], [10.172, 5.102, 13.607], [5.672, 5.679, 2.594], [7.609, 8.177, 13.038], [5.67, 8.265, 11.454], [12.378, 11.417, 1.152], [1.468, 11.576, 3.328], [12.815, 4.19, 0.183], [1.525, 12.149, 13.063], [4.566, 9.2, 5.93], [8.855, 11.97, 9.724], [7.08, 9.801, 5.925], [3.622, 12.693, 0.664], [5.271, 2.182, 12.172], [12.995, 6.251, 9.538], [10.916, 7.158, 6.721]], "S": [[4.395, 3.007, 5.64], [12.64, 9.627, 4.706], [1.306, 3.765, 12.409], [12.332, 2.024, 0.783], [9.746, 13.428, 0.263], [4.867, 6.482, 4.543], [2.257, 5.496, 6.803], [4.661, 8.107, 8.006], [0.637, 10.386, 1.589], [3.329, 2.997, 9.313], [12.482, 5.478, 5.721], [13.166, 6.798, 11.755], [1.473, 7.487, 4.163], [9.678, 11.783, 3.424], [3.665, 11.816, 2.752], [7.433, 3.612, 9.78], [8.524, 8.371, 8.783], [13.107, 12.472, 12.985], [12.064, 9.843, 8.306], [10.604, 13.021, 8.764], [6.602, 11.804, 4.823], [7.172, 8.858, 3.067], [11.334, 1.896, 11.258]], "Sb": [[0.357, 8.449, 8.293], [13.722, 7.032, 2.234], [6.712, 0.844, 2.631], [2.467, 1.004, 8.081], [9.135, 3.177, 8.071], [5.896, 13.441, 6.583], [2.967, 4.89, 4.548], [8.898, 10.44, 13.746], [5.813, 4.662, 12.93], [3.058, 10.908, 9.182], [5.137, 5.882, 10.397], [4.352, 0.782, 4.34]], "Se": [[0.164, 12.299, 6.668], [7.144, 3.955, 3.416], [5.284, 11.377, 13.273], [3.901, 13.202, 10.131], [11.157, 9.356, 0.58], [10.079, 10.759, 11.379], [3.751, 8.341, 1.284], [3.781, 11.602, 6.713], [8.927, 6.551, 11.876], [13.347, 4.513, 2.583], [0.411, 0.42, 9.526], [1.926, 9.998, 11.984], [8.805, 6.352, 5.583], [0.725, 2.346, 6.154], [10.693, 5.869, 8.921], [7.95, 0.183, 10.864], [7.797, 1.897, 6.203], [3.184, 2.513, 1.654], [8.733, 3.132, 0.063], [0.131, 4.137, 9.153], [2.661, 6.763, 10.285], [11.1, 0.848, 5.409], [9.568, 6.4, 1.911], [0.574, 0.052, 3.087]]}}, "run_times": ["melt and quench on a learned NEP in LAMMPS, and an anneal on PET-MAD-S 1.6, 6 runs (95 to 101 atoms): 1,020 to 1,304 s each on 4 vCPUs (AMD EPYC).", "r²SCAN+rVV10 relaxation in VASP, 6 runs (95 to 101 atoms): 513 to 1,208 s each on 16 vCPUs (AMD EPYC, Intel Xeon).", "r²SCAN response to a field in VASP, 4 runs (95 to 101 atoms): 1,615 to 3,167 s each on 16 vCPUs (AMD EPYC, Intel Xeon).", "r²SCAN+rVV10 force constants in VASP, 4 runs (95 to 101 atoms): 500 to 714 s each on 16 vCPUs (AMD EPYC, Intel Xeon).", "r²SCAN+rVV10 elastic constants in VASP, 6 runs (95 to 101 atoms): 647 to 1,657 s each on 16 vCPUs (AMD EPYC, Intel Xeon).", "HSE06 levels in VASP, 4 runs (95 to 101 atoms): 109 to 206 s each on 16 vCPUs (AMD EPYC, Intel Xeon).", "r²SCAN optical spectrum in VASP, 4 runs (95 to 101 atoms): 480 to 789 s each on 16 vCPUs (AMD EPYC)."]}